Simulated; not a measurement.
{"formula": "K3SeF7", "space_group": "P4/mbm", "property": "refractive index and optical absorption", "method": {"name": "r²SCAN by independent particles, moved to HSE06's gap, without excitons, local fields, phonons or spin–orbit coupling", "program": "dft", "known_error": "In our tests on 54 crystals with direct gaps over 1.2 eV, it missed the refractive index measured below the gap by 3% on average, while Abbe numbers were about a quarter too high, and absorption near the edge was often only half the measured."}, "notes": ["The remaining notes are on the crystal's structure and ground state.", "The gap of a halide in r²SCAN is typically 25 to 35% too narrow, by our tests."], "structure": {"cell": {"a": 7.893, "c": 5.766}, "sites": [["K", "2a", 0, 0, 0], ["K", "4h", 0.1876, 0.6876, 0.5], ["Se", "2d", 0, 0.5, 0], ["F", "2b", 0, 0, 0.5], ["F", "4g", 0.1735, 0.6735, 0], ["F", "8k", 0.3823, 0.8823, 0.2469]], "relaxed_in": "r²SCAN", "starting_structure": "a calculated one from the Alexandria database"}, "values": {"refractive_index_at_long_wavelengths": 1.56, "electronic_permittivity": 2.44, "refractive_index_at_589_nm": 1.58, "refractive_index_at_589_nm_by_polarisation": {"across c": 1.58, "along c": 1.59}, "birefringence_at_long_wavelengths": 0.012, "birefringence_at_589_nm": 0.011, "abbe_number": 36, "onset_of_direct_absorption_at_1_per_μm_eV": 5.81, "onset_above_band_gap_eV": 0.23, "onset_of_direct_absorption_at_10_per_μm_eV": 5.82, "direct_absorption_at_589_nm_per_μm": 0, "efficiency_of_an_ideal_solar_cell_0.5_μm_thick_by_direct_absorption_percent": 0.0}, "ground_state": {"method": "r²SCAN", "program": "dft", "energy_above_hull_meV_per_atom": 35, "magnetic_order": "none"}, "notes_on_the_results": {"notes": ["Every transition is moved up by 1.04 eV, which makes the least direct gap 5.81 eV, as in HSE06. The band gap in HSE06 is 5.58 eV, and without phonons nothing is absorbed between the two.", "The transition across r²SCAN's least direct gap, at M, is weak: its Kane energy 2|p|²/m is 0.99 eV, as a mean over polarisations (1.5 across c and 0.00 along c). Several states lie at each end, and the Kane energy is summed over those at one end. The first transition at that point whose mean Kane energy is 1 eV or more lies 0.59 eV higher. But absorption is strong just above that gap, so the transition across the least direct gap doesn't describe the edge.", "Some polarisation reaches 1 per μm at 5.81 eV, and at 6.29 eV all of them do, a spread of 0.48 eV. By axis, it is first reached at 5.81 eV across c and 6.29 eV along c.", "Up to 13 eV, the mean ε₂, smoothed by 0.1 eV, has 5 peaks, of which the lowest in energy and the most prominent are 3.0 at 6.0 eV, 4.7 at 6.4 eV, 2.5 at 8.9 eV and 4.4 at 10.4 eV.", "The onsets share the error of HSE06's gap. In our tests on crystals other than halides to which it gave 4 to 6 eV, HSE06 missed 14 measured band gaps by 0.4 eV on average, nearly always too narrow, and 28 edges of absorption by as much, either way."]}, "run_times": {"this_property": ["HSE06 single point (22 atoms, 16 k-points): 6 s on 16 vCPUs (AMD EPYC).", "r²SCAN single point with independent-particle optics (22 atoms, 48 k-points, 12-point k-mesh for the optics, 166 bands, k·p interpolation between the k-points): 48 s on 4 vCPUs (Intel Xeon).", "r²SCAN single point with independent-particle optics (22 atoms, 48 k-points, 1 k-point for the optics, 45 empty bands): 27 s on 4 vCPUs (Intel Xeon).", "Together these used 6.6 vCPU-minutes."]}}